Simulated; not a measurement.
{"formula": "Rb2PdBr4Cl2", "space_group": "I4/mmm", "property": "refractive index and optical absorption", "method": {"name": "r²SCAN+rVV10 by independent particles, moved to HSE06's gap, without excitons, local fields, phonons or spin–orbit coupling", "program": "dft", "known_error": "In our tests on 54 crystals with direct gaps over 1.2 eV, it missed the refractive index measured below the gap by 3% on average, while Abbe numbers were about a quarter too high, and absorption near the edge was often only half the measured."}, "notes": ["The onsets share the error of HSE06's gap. We have no test on such crystals, and in our tests on nine compounds of Pd, Pt or Ir without moments, none an oxide, fluoride or chloride, HSE06 missed the measured gap by 0.3 eV on average, either way.", "Coordinates of k are in the reciprocal axes of the conventional cell."], "caution": "Some of these results are doubtful; see the notes after them.", "structure": {"cell": {"a": 7.169, "c": 10.181}, "sites": [["Rb", "4d", 0, 0.5, 0.25], ["Pd", "2a", 0, 0, 0], ["Br", "8h", 0.2448, 0.2448, 0], ["Cl", "4e", 0, 0, 0.2294]], "relaxed_in": "r²SCAN+rVV10", "starting_structure": "a calculated one from the Alexandria database"}, "values": {"refractive_index_at_long_wavelengths": 2.25, "electronic_permittivity": 5.05, "refractive_index_at_589_nm": 2.89, "refractive_index_at_589_nm_by_polarisation": {"across c": 3.11, "along c": 2.4}, "birefringence_at_long_wavelengths": 0.23, "birefringence_at_589_nm": 0.708, "abbe_number": null, "onset_of_direct_absorption_at_1_per_μm_eV": 2.04, "onset_above_band_gap_eV": 0.82, "onset_of_direct_absorption_at_10_per_μm_eV": 2.37, "direct_absorption_at_589_nm_per_μm": 3.0, "efficiency_of_an_ideal_solar_cell_0.5_μm_thick_by_direct_absorption_percent": 11.5}, "ground_state": {"method": "r²SCAN+rVV10", "program": "dft", "energy_above_hull_meV_per_atom": 4, "magnetic_order": "none"}, "notes_on_the_results": {"notes": ["Every transition is moved up by 0.78 eV, which makes the least direct gap 1.41 eV, as in HSE06. The band gap in HSE06 is 1.22 eV, and without phonons nothing is absorbed between the two.", "The transition across r²SCAN+rVV10's least direct gap, at the zone-boundary point k = (0, 0, 1), is forbidden or nearly so: its Kane energy 2|p|²/m is under 0.01 eV. The first transition at that point whose mean Kane energy is 1 eV or more lies 0.63 eV higher.", "Direct absorption that is under 1 per μm, but can still matter in a thick piece, begins at the least direct gap of 1.41 eV.", "Some polarisation reaches 1 per μm at 2.04 eV, and at 2.26 eV all of them do, a spread of 0.22 eV. By axis, it is first reached at 2.04 eV across c and 2.26 eV along c.", "Up to 8 eV, the mean ε₂, smoothed by 0.1 eV, has peaks of 7.9 at 2.6 eV and 4.7 at 4.8 eV.", "Light of 589 nm lies above the direct gap, so the index there is the real part of a complex one, which we haven't tested and which can change fast with the wavelength. The mean index rises by 0.5717 from 656 to 486 nm, for an Abbe number of 3.3, which doesn't count, since the crystal absorbs at or near those wavelengths.", "Sunlight (AM1.5G) offers 38.8 mA/cm² above the band gap of 1.22 eV, of which a film 500 nm thick on a mirror, with no reflection at its front, absorbs 13.8 by direct transitions. With only the radiative loss of a perfect absorber with that gap, a film's efficiency would be 11.5%. That is as uncertain as the absorption near the edge.", "The shift exceeds the gap that it corrects, so the strength of the absorption near the edge is uncertain.", "The remaining notes are on the crystal's structure and ground state.", "In r²SCAN+rVV10, a gap as narrow as this crystal's is often half the real one, or less."]}, "run_times": {"this_property": ["HSE06 single point with band energies (9 atoms, 75 k-points, bands at 4 k-points): 23 s on 16 vCPUs (Intel Xeon).", "r²SCAN+rVV10 single point with independent-particle optics (9 atoms, 5×5×5 k-mesh, 91 bands, k·p interpolation between the k-points): 39 s on 4 vCPUs (AMD EPYC).", "r²SCAN+rVV10 single point with independent-particle optics (9 atoms, 5×5×5 k-mesh, 1 k-point for the optics, 20 empty bands): 20 s on 4 vCPUs (AMD EPYC).", "Together these used 10 vCPU-minutes."]}}